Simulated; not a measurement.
{"formula": "Ca3Al2P4", "space_group": "C2/c", "property": "a calculation that gave no result", "of": {"calculation": "a search for hops in a learned potential", "settings": {"ion": "Ca", "by": "interstitial"}}, "method": {"name": "a search for hops in a learned potential, for the crystal as relaxed in r²SCAN", "program": "UPET 0.3.1, and the DFT code"}, "notes": ["The remaining notes are on the crystal's structure and ground state.", "The gap in r²SCAN is typically 20 to 30% too narrow, by our tests."], "structure": {"cell": {"a": 12.631, "b": 9.821, "c": 6.46, "beta": 90.39}, "sites": [["Ca", "4e", 0, 0.0986, 0.25], ["Ca", "8f", 0.1206, 0.3708, 0.972], ["Al", "8f", 0.2037, 0.124, 0.5892], ["P", "8f", 0.1136, 0.3281, 0.4765], ["P", "8f", 0.1558, 0.0859, 0.9359]], "relaxed_in": "r²SCAN", "starting_structure": "a calculated one from the Materials Project"}, "ground_state": {"method": "r²SCAN", "program": "dft", "energy_above_hull_meV_per_atom": 0, "magnetic_order": "none"}, "notes_on_the_results": {"notes": ["No barrier is given for interstitial Ca, since the search in the learned potential failed to reach the saddle of a hop that may decide the barrier, and a second search, in PET-OMat, gave no sound path either. So DFT had no sound path to calculate. The search ran in the learned potential PET-MAD, in a supercell of 72 atoms that repeats every 11.8 Å, with the crystal's lattice held. The interstitial and its saddles were then relaxed again in a cell of 288 atoms (18.0 Å), whose energies are given. The potential has no notion of charge. The interstitial can rest in several forms. Form A is at (0.00, 0.22, 0.75), with 4 P at 2.67 Å, 2 Al at 3.05 Å and 5 Ca at 3.05 to 3.56 Å. Form B, which is 0.57 eV higher, is at (0.27, 0.14, 0.23), with 5 P at 2.65 to 3.00 Å, 3 Al at 2.75 to 2.98 Å and 1 Ca at 2.84 Å. Form C, which is 0.64 eV higher, is at (0.00, 0.50, 0.25), with 4 P at 2.72 to 2.84 Å, 6 Al at 4.05 to 4.54 Å, 4 Ca at 3.00 to 3.25 Å and 1 more Ca at 3.84 Å. Energies are counted from the interstitial's lowest form. The interstitial's lowest hops are one from form B to form C, in which 2 atoms move together, by 2.71 and 1.96 Å, with its saddle at 0.87 eV; one from form B to form C, of 3.25 Å, at 1.08 eV; one from form B to form B, in which 2 atoms move together, by 3.57 and 1.97 Å, at 1.08 eV; one from form C to form C, in which 2 atoms move, but not in step, by 2.69 and 2.43 Å, at 1.09 eV; one from form A to form C, of 2.69 Å along b, at 1.12 eV. Of 38 candidate hops, 26 were followed to a saddle. The search dropped 2 of the 38 beforehand, for lying over about 5 eV halfway or for sliding to another resting place. As the potential relaxes them, without DFT, the hops that it followed to a saddle cross the crystal along c at 1.08 eV, which is at best an upper limit. That figure doesn't count as a value. Halfway along, and roughly relaxed by the potential in the smaller cell, one hop whose saddle wasn't reached lies at 0.72 eV. The search broke down there, so that is no result. The search was then repeated with PET-OMat as the potential. As the potential relaxes them, without DFT, the hops that it followed to a saddle cross the crystal along c at 1.01 eV, which is at best an upper limit. That figure doesn't count as a value. Halfway along, and roughly relaxed by the potential in the smaller cell, one hop whose saddle wasn't reached lies at 0.01 eV (though its saddle is probably over 0.52). The search broke down there, so that is no result. Every barrier, place, length and energy here, but the perfect crystal's, comes from structures that the learned potential relaxed and DFT didn't. Fixed settings of the search for hops, unless a run says otherwise: BFGS relaxes the defect's forms to 0.015 eV/Å or for 150 steps, whichever comes first. Each hop is first relaxed halfway along, in up to 5 of the roomiest ways past the atoms in between. Only hops that may bear on a barrier, and a few more, get a band, by one of those ways. Another way gets one only if its middle lies below that band's top, so a lower way can be missed. A band starts with 5 to 9 images between its ends, and has springs of 1 eV/Å² and the improved tangent. FIRE moves it to 0.3 eV/Å or for 25 steps, and then, with its top image climbing and looser limits for the others, to 0.04 eV/Å or for 80 steps. A band that passes a resting place is split there. A top image that hasn't settled is then moved on its own, by BFGS. A hop is given up if its ends relax to other places, if over 0.12 eV/Å is left on its top image, or if an atom jumps over 2.2 Å between images. In a larger cell BFGS relaxes each form and saddle to 0.01 eV/Å or for 110 steps, with a saddle kept from moving along its unstable mode, or along its band if none is found. It counts as lost there if its fastest atom's distance to one of its 4 nearest neighbours changes by over 0.3 Å. Any band still running 120 minutes into the search is stopped, and so is any relaxation at 180 minutes. Fixed settings of the denser bands in PET-MAD: up to 12 hops that still have no saddle, and may decide the easiest path or the barrier that was asked for, get such bands from two starts, and keep the lower. Those have 7 to 35 images between their ends, whatever number the run has set, and springs of 5 eV/Å². FIRE moves them whole for up to 250 steps, and only then do their top images climb, by BFGS. They are given up 220 minutes into the search, and in this potential the search's other two limits on time are 180 minutes longer than usual. Within one search, any second potential only recalculates the energies, with no atom moved, and its figures aren't given here."]}, "run_times": {"this_calculation": ["The learned potential PET-MAD, relaxations and nudged elastic bands for an interstitial's hops, then single points of the smaller cell in PET-OMat (73 atoms, at least 26 paths, minima and saddles relaxed again with 289 atoms): 83 min on 16 vCPUs (Intel Xeon).", "The learned potential PET-OMat, relaxations and nudged elastic bands for an interstitial's hops, then single points of the smaller cell in PET-MAD (73 atoms, at least 26 paths, minima and saddles relaxed again with 289 atoms): 36 min on 16 vCPUs (Intel Xeon).", "Together these used 32 vCPU-hours."]}}